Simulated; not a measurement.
{"formula": "Ba", "space_group": "Im-3m", "property": "sound speeds, the Debye temperature, and rough estimates of the thermal conductivity", "method": {"name": "Christoffel's equation for sound, starting from the crystal as relaxed in SCAN", "program": "VASP 6.6.1", "run_in": "SCAN", "by_quantity": ["Debye temperature, longitudinal speed of sound, transverse speed of sound: SCAN, from the elastic constants"], "in_general": "The elastic constants, from strained cells in the ground state's own method, give the speeds and the Debye temperature. Cahill's model gives the conductivity of a glass, and Slack's formula a rough one for the crystal, with no scattering calculated and the anharmonicity guessed from Poisson's ratio. In our test on 51 measured crystals, with r²SCAN's elastic constants, Slack's was typically off by a factor of 2.6, either way. The ground state's own program gives the stresses. Our own scripts fit the elastic constants to them, and apply the published formulas."}, "structure": {"cell": {"a": 5.055}, "sites": [["Ba", "2a", 0, 0, 0]], "relaxed_in": "SCAN", "starting_structure": "a measured one from the Crystallography Open Database"}, "values": {"longitudinal_sound_speed_of_a_polycrystal_in_km/s": 2.12, "shear_sound_speed_of_a_polycrystal_in_km/s": 1.27, "Debye_mean_of_the_sound_speeds_in_km/s": 1.36, "highest_sound_speed_in_any_direction_in_km/s": 2.4, "lowest_sound_speed_in_any_direction_in_km/s": 0.89, "acoustic_impedance_of_a_polycrystal_in_MRayl": 7.5, "Debye_temperature_from_the_elastic_constants_in_K": 101, "least_lattice_thermal_conductivity_at_300_K_by_Cahill's_model_in_W/(m_K)": 0.16, "lattice_thermal_conductivity_at_300_K_by_Slack's_formula_in_W/(m_K)": null}, "notes_on_the_results": {"notes": ["Sound, from the elastic constants by VASP's SCAN: in a polycrystal 2.12 km/s lengthwise and 1.27 in shear, from a bulk modulus of 8.3 GPa, a shear modulus of 5.7 GPa and a density of 3.53 g/cm³. Its acoustic impedance is 7.5 MRayl.", "The three waves' speeds in km/s are 1.85, 1.60 and 1.60 along a. Over all directions they range from 0.89 to 2.40.", "Debye temperature: 101 K, from a mean speed of 1.36 km/s, which is over the single crystal's directions and weights the slowest waves most.", "Cahill's model gives 0.16 W/(m K) at 300 K for the conductivity that its lattice would have as a glass, which is roughly the least that it could have.", "In SCAN it is a metal, whose electrons carry and scatter heat, so Slack's estimate is left out."]}, "run_times": {"this_calculation": ["The learned potential PET-OMat, finite-difference Hessian to precondition DFT's relaxation, 2 runs (1 atom): 1 s each on 4 vCPUs (AMD EPYC).", "VASP, SCAN relaxation in a fixed cell for the elastic constants, 2 runs (1 atom, 19×19×19 k-mesh, 1 step): 2.5 to 3.8 min each on 16 vCPUs.", "Together these used 1.7 vCPU-hours."]}}